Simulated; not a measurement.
{"formula": "YCuSe2", "space_group": "P3m1", "property": "Pockels effect", "method": {"name": "r²SCAN perturbation theory for χ⁽²⁾, the Raman tensors, the Born charges and the vibrations at Γ, in a clamped cell at 0 K and at low optical frequency", "program": "The DFT code, with our own scripts for combining those by Veithen, Gonze and Ghosez's formula", "known_error": "In our tests on three crystals whose gaps in r²SCAN are under 1.5 eV, CdSe's r was 0.9 times the measured one, GaAs's 1.4 times, and CuCl's had the wrong sign."}, "notes": ["r is in Voigt's notation, with x along a and z along c. Symmetry gives the entries that aren't listed, and all change sign in the inverted crystal.", "Each largest value is over all polarisations of the light and directions of the field. The field's sense, which isn't given, is the one that makes r positive, and its parts' signs follow that.", "A field E changes the refractive index n by −n³rE/2.", "Copper's filled 3d levels lie too high in r²SCAN, which often makes the gap far too narrow, so the electrons' response may be several times too large.", "The remaining notes are on the crystal's structure and ground state.", "r²SCAN puts Cu's and Ag's filled d levels too high, so such a compound's gap is typically 0.6 to 1.1 eV too narrow, and can close."], "caution": "The crystal's structure or ground state is in some doubt; see the notes after the results.", "structure": {"cell": {"a": 4.08, "c": 6.404}, "sites": [["Y", "1a", 0, 0, 0], ["Cu", "1b", "1/3", "2/3", 0.3844], ["Se", "1b", "1/3", "2/3", 0.7628], ["Se", "1c", "2/3", "1/3", 0.2737]], "relaxed_in": "r²SCAN", "starting_structure": "a calculated one from the Materials Project"}, "values": {"largest_r_pm_per_V": 2.78, "largest_n3r_pm_per_V": 70.3, "largest_n3r_over_the_permittivity_along_the_field_pm_per_V": 5.77, "of_the_largest_r": {"light_polarised": "at θ = 61° from z and φ = 30° from x", "field": "at θ = 69° from z and φ = 30° from x", "electrons_part_pm_per_V": 0.71, "ions_part_pm_per_V": 2.08, "clamped_permittivity_along_the_field": 16.1, "vibrations_that_give_most": [{"frequency_cm-1": 163, "part_pm_per_V": 2.23, "kinetic_energy": "59% on Se, 23% on Cu and 18% on Y"}, {"frequency_cm-1": 79, "part_pm_per_V": -0.67, "kinetic_energy": "51% on Cu, 30% on Se and 18% on Y"}]}, "of_the_largest_n3r_over_the_permittivity": {"light_polarised": "along c", "field": "along c", "refractive_index": 2.888, "r_pm_per_V": 2.68, "electrons_part_pm_per_V": 3.01, "ions_part_pm_per_V": -0.32, "clamped_permittivity_along_the_field": 11.2, "vibrations_that_give_most": [{"frequency_cm-1": 221, "part_pm_per_V": -1.37, "kinetic_energy": "63% on Se and 34% on Y"}, {"frequency_cm-1": 185, "part_pm_per_V": 0.94, "kinetic_energy": "45% on Se, 36% on Y and 19% on Cu"}]}, "r_pm_per_V": {"r33": 2.68, "r22": -2.21, "r51": 1.06, "r13": 0.49}, "electrons_parts_pm_per_V": {"r33": 3.01, "r22": -0.93, "r51": -0.2, "r13": -0.19}, "ions_parts_pm_per_V": {"r33": -0.32, "r22": -1.29, "r51": 1.26, "r13": 0.68}, "refractive_indices_for_light_polarised": {"across c": 2.947, "along c": 2.888}}, "ground_state": {"method": "r²SCAN", "program": "dft", "energy_above_hull_meV_per_atom": 12, "magnetic_order": "none"}, "notes_on_the_results": {"notes": ["The electrons' response keeps r²SCAN's own gap, which is about 1.4 eV on its k-mesh, though a mesh can miss the band edges. The cell is clamped, as above its acoustic resonances, so the part that a piezoelectric strain adds is left out.", "The product n³r is largest for about the same light and field as r.", "The remaining notes are on the crystal's structure and ground state.", "Another structure of this formula, one built by analogy with a form of CuScSe₂, in space group C2/m, lies 9 meV per atom below the crystal."]}, "run_times": {"this_property": ["r²SCAN DFPT Raman tensors and χ⁽²⁾ with their ground state (4 atoms, 144 k-points, 486-point k-mesh for the density and further k-points of its own for the field's response): 95 s on 16 vCPUs (Intel Xeon).", "r²SCAN DFPT Γ-point phonons, permittivity and Born charges with their ground state (4 atoms, 240 k-points, further k-points of its own for the field's response): 39 s on 4 vCPUs (AMD EPYC).", "Together these used 28 vCPU-minutes."]}}